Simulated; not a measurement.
{"formula": "Lu2V2O7", "space_group": "Fd-3m", "property": "effective masses", "method": {"name": "r²SCAN+U without spin–orbit coupling or phonons, as the bare bands' conductivity masses, averaged over each edge's carriers at 300 K", "program": "The DFT code and BoltzTraP2 26.3.1"}, "notes": ["The distance to the next band is the least at one k-point, among the states within 0.1 eV of the edge.", "A density-of-states mass is that of one band with both spins which would hold as many carriers.", "r²SCAN puts lutetium's filled 4f level too high, so it may form the valence top here or mix into it, where a real crystal's doesn't.", "The moments are held in their order, which a real crystal may have lost at 300 K. Another order, even of nearly the same energy, can halve or double a heavy mass.", "These masses can depend strongly on the U, and with the same U two codes differed by a quarter in one of our tests. Real carriers in such a crystal may hop as small polarons, which are left out.", "The remaining notes are on the crystal's structure and ground state.", "r²SCAN+U can choose the wrong magnetic order, or give one to a crystal that really has none.", "A U can give moments to a compound with one d electron that really has none, as it does the metal SrVO₃, and VO₂, whose ions really pair."], "caution": "Some of these results are doubtful; see the notes after them.", "values": {"electron_mass_mₑ": 0.6, "electron_density_of_states_mass_mₑ": 0.57, "effective_density_of_conduction_states_at_300_K_per_cm3": 1.1e+19, "conduction_bottom_at": "Γ", "distance_to_the_next_conduction_band_of_its_spin_eV": 0.0, "distance_to_the_conduction_bottom_of_the_other_spin_eV": 1.0, "hole_mass_mₑ": 6.3, "hole_density_of_states_mass_mₑ": 15, "effective_density_of_valence_states_at_300_K_per_cm3": 1.5e+21, "valence_top_at": "W", "distance_to_the_next_valence_band_of_its_spin_eV": 0.0, "distance_to_the_valence_top_of_the_other_spin_eV": 1.12}, "structure": {"origin_choice": 2, "cell": {"a": 9.905}, "sites": [["Lu", "16c", 0, 0, 0], ["V", "16d", 0.5, 0.5, 0.5], ["O", "8a", 0.125, 0.125, 0.125], ["O", "48f", 0.4178, 0.125, 0.125]], "relaxed_in": "r²SCAN+U (U = 1 eV on V)", "starting_structure": "a calculated one from the Materials Project"}, "ground_state": {"method": "r²SCAN+U", "program": "dft", "energy_above_hull_meV_per_atom": 35, "magnetic_order": "ferromagnetic"}, "notes_on_the_results": {"notes": ["Two bands of one spin meet at the conduction bottom.", "Two bands of one spin meet at the valence top.", "The gap of these bands, 0.55 eV, is well under HSE06's, 2.09, but HSE06 can overstate the gaps of such compounds, so either may be the nearer.", "The real crystal may be a metal, without these band edges."], "on_the_method": {"known_error": "We have no test on magnets or on bands as narrow as its holes', whose masses depend strongly on the functional and the U, and whose real carriers often hop as small polarons."}}, "run_times": {"this_property": ["r²SCAN+U single point with band energies, 6 runs (22 atoms, 6×6×6 k-mesh, spin-polarised): from 23 s (bands at 82 k-points) to 1.8 min (bands at 320 k-points) on 16 vCPUs, summing to 5.3 min.", "r²SCAN+U single point with band energies (22 atoms, 6×6×6 k-mesh, bands at 1 k-point, spin-polarised): 59 s on 4 vCPUs (Intel Xeon).", "BoltzTraP2, band interpolation and Boltzmann transport (22 atoms, 6 bands, 161 irreducible k-points): 9 s on 4 vCPUs (Intel Xeon).", "Together these used 90 vCPU-minutes."]}}